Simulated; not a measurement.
{"formula": "HfNi5As", "space_group": "P4/mmm", "property": "Bader charges", "method": {"name": "r²SCAN, with Bader's analysis of the density", "program": "our DFT code", "known_error": "In our tests on over 100 crystals, our DFT code's and VASP's mean charges of an element differed by 0.01 e in the median, and by about 0.3 e at most, in perchlorates, where our DFT code's match a calculation with all the electrons."}, "notes": ["Sites are numbered by element in the order of the structure's list, and are given only where an element's atoms differ by 0.05 e or more.", "A Bader charge is not an oxidation state: in a salt it's usually smaller, and in an alloy it also counts how the atoms share the space.", "Our own script averages the atoms' charges, and gives any maximum of the density on a bond between two like atoms of a non-metal or metalloid to those atoms.", "Electrons between the atoms, as in an electride, count as an atom's unless the density has a maximum there.", "The values leave out spin–orbit coupling."], "values": {"mean_charges_e": {"Hf": 1.62, "Ni": -0.27, "As": -0.28}, "charges_of_unlike_sites_e": {"Ni1": -0.48, "Ni2": -0.21}, "mean_basin_volumes_Å3": {"Hf": 12.1, "Ni": 12.6, "As": 15.3}}, "structure": {"cell": {"a": 3.718, "c": 6.543}, "sites": [["Hf", "1a", 0, 0, 0], ["Ni", "1c", 0.5, 0.5, 0], ["Ni", "4i", 0, 0.5, 0.2832], ["As", "1d", 0.5, 0.5, 0.5]], "relaxed_in": "r²SCAN", "starting_structure": "a calculated one from the Alexandria database"}, "ground_state": {"method": "r²SCAN", "program": "our DFT code", "energy_above_hull_meV_per_atom": 53, "magnetic_order": "none"}, "run_times": {"this_property": ["Our DFT code, r²SCAN single point with Bader charges (7 atoms, 968 k-points): 27 s on 4 vCPUs (AMD EPYC)."]}}